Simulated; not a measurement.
{"formula": "Gd2CuO4", "space_group": "I4/mmm", "property": "relaxed structure and ground state", "method": {"name": "r²SCAN+U (U = 3 eV on Cu)", "program": "dft", "in_general": "The crystal is relaxed with density functional theory in a plane-wave PAW code, using r²SCAN+U, with spin. That is r²SCAN, a meta-GGA functional, with Dudarev's U of 1.4 eV on Ti, 1 eV on V, 1 eV on Cr, 1.7 eV on Mn, 2.5 eV on Fe, 2.3 eV on Co, 2.4 eV on Ni, 2.7 eV on Mo, 3 eV on W and 3 eV on Cu. DFT starts from a learned potential's guess (PET-MAD or PET-OMat) where that lies near the starting structure, and from the starting structure too where the guess goes far. A few collinear magnetic orders are tried wherever a moment survives, and the relaxation keeps the starting symmetry unless such an order, or an order of the orbitals, lowers it. All this is at 0 K, for perfectly ordered crystals, without zero-point energy, spin–orbit coupling or long-range dispersion forces. Each U acts on the metal's d orbitals, made orthogonal to its neighbours' orbitals. Shinagawa et al. fitted the values to oxides' enthalpies and cathodes' voltages (2026, arXiv:2611.35542), and we refitted V's and Fe's to measured enthalpies, since theirs act on other orbitals and are too strong on these. With a U the d electrons can settle in several states, so the DFT code searches for the lowest within the cell. Where its orbitals have less symmetry than the crystal, the atoms are free to follow. Bonding puts some charge into orbitals that are formally empty, most often under 0.4 of an electron for each orbital and spin, but up to about 0.75 in those that point at the anions around trivalent or tetravalent Mn or Ni. So a d shell's printed occupations add up to more than its ion's count, by about 0.3 for a divalent ion in an oxide, 1 for a trivalent one, 2 for a tetravalent one, and 2 to 4.5 where it is formally empty. Cu's U is our own, since Shinagawa et al.'s fit couldn't tell it from zero. We chose 3 eV since it fits the measured enthalpies of Cu's mono- and dihalides together, and suits its oxides' gaps. Monovalent Cu's occupations add up to a little under 10.", "caveats": ["The reference energies of O₂, F₂, Cl₂ and each metal with a U, and most values of U, were fitted to measured formation enthalpies, which may have included this crystal's.", "Copper's U was chosen here to suit its halides' measured enthalpies and its oxides' gaps, which may have included this crystal's."]}, "caution": "Some of these results are doubtful; see the notes after them.", "structure": {"cell": {"a": 3.887, "c": 11.839}, "sites": [["Gd", "4e", 0, 0, 0.3501], ["Cu", "2a", 0, 0, 0], ["O", "4c", 0, 0.5, 0], ["O", "4d", 0, 0.5, 0.25]], "relaxed_in": "r²SCAN+U (U = 3 eV on Cu)", "starting_structure": "a calculated one from the Materials Project", "before_relaxation": {"space_group": "I4/mmm", "cell": {"a": 3.881, "c": 11.863}, "sites": [["Gd", "4e", 0, 0, 0.3501], ["Cu", "2a", 0, 0, 0], ["O", "4c", 0, 0.5, 0], ["O", "4d", 0, 0.5, 0.25]]}}, "values": {"volume_Å3_per_atom": 12.78, "density_g_per_cm3": 8.21, "formation_energy_eV_per_atom": -2.946, "band_gap_eV": 0.95, "least_direct_gap_eV": 1.38, "magnetic_order": "antiferromagnetic", "net_spin_moment_μB_per_formula_unit": 0.0, "largest_atomic_spin_moment_μB": 6.85}, "notes_on_the_results": {"notes": ["Relaxed Gd₂CuO₄: space group I4/mmm, 7 atoms in the primitive cell, 12.78 Å³ per atom, 8.21 g/cm³", "Neighbours: Gd has 8 O (4 at 2.28 and 4 at 2.63 Å) [GdO₈ cube]. Cu has 4 O at 1.94 Å [CuO₄ square]. O1 has 2 Cu at 1.94 Å (180° apart) and 4 Gd at 2.63 Å. O2 has 4 Gd at 2.28 Å. The shortest Gd–Cu distance is 3.27 Å, Gd–Gd 3.55 Å and Cu–Cu 3.89 Å.", "Formation energy: −2.946 eV per atom, from ferromagnetic hcp Gd (space group P6_3/mmc), Cu's fitted energy and O₂'s fitted energy.", "Magnetism: antiferromagnetic, with no net moment. Cu spins are opposed in all of the Cu–Cu pairs at 3.89 Å and in none at 5.50 Å. Gd spins are parallel out to 3.55 Å, and opposed in half of the Gd–Gd pairs at 3.63 Å and in all at 3.89 Å. The pairs of Cu spins that O bridges at over 140° are Cu–O–Cu at 3.89 Å (180°), all opposed. The moments within atomic spheres, whose radii are about 0.4 of each atom's shortest bond and so grow with it, are Gd ±6.85, Cu ±0.57 μB.", "This is the lowest state found from ten collinear starts. On the structure relaxed from parallel spins, rougher runs with fewer k-points give the states these energies in meV per Gd or Cu atom, by the share of pairs that are opposed: this order (all of Cu–Cu at 3.89 Å, half at 6.53 Å, none of Gd–Gd at 3.56 Å and all of Cu–Gd at 4.15 Å), −58; all of Cu–Cu at 3.89 Å, half at 6.53 Å, none of Gd–Gd at 3.56 Å and none of Cu–Gd at 4.15 Å, −58; none of Cu–Cu at 3.89 Å, none at 6.53 Å, all of Gd–Gd at 3.56 Å and half of Cu–Gd at 4.15 Å (0.2 μB on Cu), −3.5; parallel (0.1 μB on Cu), 0. With each relaxed and with the full k-points, this state lies 58 meV per Gd or Cu atom below parallel spins. The list leaves out further states, from −3.3 up. In the list, the states at −3.5 and 0 are metals.", "Occupations of the d shells' natural orbitals, out of 1 for each spin, with U = 3 eV on Cu: Cu, majority 1.00 × 3, 0.98, 0.97 and minority 1.00 × 3, 0.97, 0.45.", "These electrons may settle in several states, and this is the lowest that a search found in this cell.", "Band gap (r²SCAN+U): 0.95 eV, indirect. The least direct gap is 1.38 eV. That is in the zone of the magnetic cell, which is twice as large as the crystal's primitive cell and folds its bands."]}, "run_times": {"this_calculation": ["r²SCAN+U single point, 15 runs (spin-polarised): from 12 s (7 atoms, 100 k-points) to 82 s (14 atoms, 128 k-points, light settings) on 4 vCPUs (Intel Xeon), summing to 9.2 min.", "r²SCAN+U single point, 3 runs (14 atoms, spin-polarised): from 10 s (144 k-points, light settings) to 16 s (200 k-points) on 16 vCPUs (AMD EPYC), summing to 37 s.", "r²SCAN+U relaxation, 3 runs (spin-polarised, 6 steps): from 24 s (7 atoms, 400 k-points) to 92 s (14 atoms, 200 k-points) on 16 vCPUs (AMD EPYC), summing to 2.3 min.", "r²SCAN+U search for the lowest filling of the orbitals (14 atoms, 3×3×3 k-mesh, spin-polarised, light settings): 11 s on 4 vCPUs (Intel Xeon).", "r²SCAN+U single point with band energies, 2 runs (14 atoms, 200 k-points, spin-polarised): 26 s (bands at 64 k-points) and 35 s (bands at 17 k-points) on 16 vCPUs.", "Together these used 1.7 vCPU-hours."]}}